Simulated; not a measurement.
{"material": "amorphous Ge₁₃Sb₇Se₈₀", "nominal_atomic_percent": {"Ge": 13.0, "Sb": 7.0, "Se": 80.0}, "how_its_cells_were_made": "A learned potential (a NEP) cooled 6 melts of about 100 atoms (starting temperature 1200 K) at 0.7 K/ps, under 0.3 GPa, and another, PET-MAD, annealed them. VASP, in r²SCAN+rVV10 without spin, then relaxed each glass's atoms and volume at 0 K. The melts were cooled under a load, which was chosen to bring six trial glasses near their measured densities. So fast a quench leaves more disorder than a real glass has, and the composition may really crystallise or unmix.", "cell": "Number 5 of 6. One cell's values scatter about the glass's.", "atoms_in_the_cell": {"Ge": 13, "Sb": 6, "Se": 79}, "structure": {"method": "A learned potential's quench, last relaxed in r²SCAN+rVV10 by our DFT code.", "cubic_cell_side_angstrom": 14.39, "positions_angstrom": {"Ge": [[12.23, 6.34, 7.15], [8.67, 13.65, 5.14], [5.42, 3.89, 0.15], [10.05, 4.32, 6.54], [5.01, 13.03, 9.83], [3.74, 7.08, 13.59], [2.21, 3.47, 7.87], [2.96, 11.22, 5.03], [3.49, 1.03, 0.57], [1.45, 13.21, 2.44], [0.46, 10.78, 7.43], [2.54, 12.94, 12.55], [0.5, 6.21, 14.26]], "Sb": [[9.95, 11.96, 8.16], [13.57, 1.93, 3.46], [2.5, 1.46, 5.23], [5.39, 2.07, 9.16], [3.1, 7.86, 6.5], [7.17, 12.94, 2.3]], "Se": [[2.15, 0.56, 11.34], [6.56, 11.47, 8.83], [4.28, 13.31, 14.17], [1.62, 8.96, 8.37], [8.8, 3.55, 1.46], [6.26, 6.6, 4.88], [13.48, 2.32, 10.93], [0.04, 13.94, 4.24], [10.89, 0.19, 0.47], [7.04, 4.34, 4.98], [4.79, 1.53, 2.53], [1.19, 0.66, 0.96], [13.24, 8.35, 11.77], [4.8, 3.89, 2.44], [10.7, 5.91, 13.39], [13.45, 11.7, 9.01], [9.22, 9.86, 6.75], [2.55, 6.7, 11.55], [11.84, 10.17, 11.9], [0.48, 12.07, 13.43], [13.6, 2.56, 13.27], [12.01, 12.7, 6.74], [8.49, 4.76, 10.36], [12.64, 2.22, 5.87], [1.35, 3.28, 3.8], [9.51, 11.9, 1.53], [14.36, 5.95, 6.18], [4.95, 6.94, 8.18], [6.51, 6.68, 2.5], [3.2, 3.29, 9.99], [9.87, 8.56, 8.61], [13.43, 6.93, 2.79], [1.13, 5.58, 8.2], [10.03, 8.5, 2.82], [6.27, 4.28, 10.73], [4.33, 9.39, 13.59], [6.77, 9.64, 10.28], [14.32, 0.14, 10.65], [7.77, 4.29, 7.23], [5.81, 0.44, 11.17], [10.91, 14.32, 10.46], [1.01, 11.22, 1.16], [3.66, 12.77, 3.35], [3.63, 2.81, 13.42], [7.2, 11.83, 4.61], [0.92, 5.1, 12.22], [9.39, 7.41, 12.13], [11.48, 2.43, 14.31], [4.72, 9.73, 1.5], [12.06, 8.4, 1.61], [7.92, 0.78, 3.49], [5.9, 6.0, 13.6], [10.62, 6.32, 5.4], [10.36, 2.45, 5.12], [10.38, 10.79, 3.4], [3.98, 3.43, 6.33], [1.33, 9.63, 4.21], [8.41, 13.99, 7.44], [7.43, 2.68, 14.14], [9.84, 3.19, 11.43], [13.39, 5.06, 1.31], [9.57, 1.61, 9.6], [9.9, 9.45, 13.15], [4.83, 8.35, 10.04], [6.89, 8.93, 1.91], [2.08, 12.47, 6.83], [10.96, 13.43, 4.61], [0.85, 1.64, 7.28], [2.54, 6.41, 1.1], [4.71, 9.81, 5.73], [9.0, 14.18, 13.51], [4.37, 14.31, 7.91], [11.52, 4.46, 8.42], [0.06, 8.5, 13.84], [9.3, 5.78, 0.93], [3.46, 11.53, 10.87], [9.57, 12.8, 11.69], [12.21, 8.35, 8.42], [13.77, 10.42, 5.29]]}}, "density": {"method": "The volume that VASP's r²SCAN+rVV10 gave after the learned potential's quench.", "known_error": "It was about 4% under the measured density in 32 chalcogenide glasses and films.", "g_per_cm3": 4.41}, "thermal_conductivity": {"method": "Calculated by the harmonic theory of Allen and Feldman, in r²SCAN+rVV10 without spin, by our plane-wave PAW DFT code. That relaxed the cell's atoms again at its volume, to 0.003 eV/Å, and found its force constants by perturbation theory, at 300 eV and Γ. They were interpolated to 4×4×4 wavevectors. The long-ranged forces of the Born charges are left out in this cell, where the filled and empty levels at that k-point, which may be a defect's, lie within 0.5 eV, and the levels there are smeared by 0.05 eV. A mode's diffusivity sums its couplings to the others by the heat flux, and we gave that sum's delta function a Gaussian's standard deviation of 0.37 meV, which is four spacings of the lower half of the modes. The modes have Bose–Einstein statistics, and the structure is frozen at every temperature. Anharmonicity, the long free paths of sound waves, any electrons' heat and a film's interfaces are left out.", "known_error": "It usually reads low, and it failed its check on changes. For about 35 chalcogenide glasses and films at room temperature, it gave a median of about 0.75 of the measured value, and 0.6 to 1.15 for eight in ten. Most bulk selenides read about 0.7, as did Ge₂Sb₂Te₅, the best-measured film, while one laboratory's films and two Te-rich glasses mostly read high. It followed the changes among bulk Ge–Ga–Se glasses, but among like tellurides it did worse than assuming none. Other temperatures are unchecked, and many such glasses soften or crystallise below 600 K.", "at_300_k_w_per_m_k": 0.127, "along_x_y_and_z_at_300_k_w_per_m_k": [0.136, 0.135, 0.11], "by_temperature_w_per_m_k": {"100 K": 0.118, "150 K": 0.123, "200 K": 0.126, "250 K": 0.127, "300 K": 0.127, "400 K": 0.128, "500 K": 0.128, "600 K": 0.129}}, "run_times": ["r²SCAN+rVV10 relaxation, perturbation theory and Allen–Feldman sums in our DFT code (98 atoms): 700 s on 16 vCPUs (AMD EPYC)."]}